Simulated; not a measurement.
{"film": "amorphous In–Ga–Zn oxide (In:Ga:Zn = 5:1:3)", "defect": "one added H", "method": "Plane-wave PAW DFT in VASP 6.6.1, with the potentials In_d, Ga_d_GW, Zn, O and H, at 450 eV, in a periodic amorphous cell of about 72 metal atoms, made self-consistent at the one k-point (¼, ¼, ¼). Each run begins with a rough one in PBEsol, which in a charged cell gives a BRMIX warning, as it starts from neutral atoms. Every run is a single point at a structure that r²SCAN relaxed in our DFT code, in a cell that a learned potential had quenched. A defect's structure is a minimum from a search about one site. It needn't be the lowest there, nor its charge the stable one. The cell has one defect for about 100 O, and a uniform background cancels any charge. Its O are matched to the perfect film's by the least movement, which also names any vacant site, and a distance from the defect is from the nearest of that site and its H. r²SCAN and LAK are meta-GGAs, and HSE06 is a screened hybrid. A quadrupole coupling, as NMR sees it, is C_Q = eQV_zz/h, where V_zz is the largest principal value in size of the electric field gradient at the nucleus, with the atoms at rest and no spin. η is that tensor's asymmetry, from 0 to 1, and near 1 the sign of C_Q means little. Q is 2.85783 for ²H, −25.58 for ¹⁷O, 772 for ¹¹⁵In, 107 for ⁷¹Ga and 122 for ⁶⁷Zn, in mb (Pyykkö, Mol. Phys. 116, 1328, 2018), the last good to 8%. The cores are frozen, so their polarisation is left out. The atoms described are any H, any hydroxyl's O, the nearest metal to any H on metal and, where electrons are trapped, the nearby metal or pair of metals whose spheres gain most s electrons in r²SCAN. Beside an H, those must also match the metals that hold the electrons in our DFT code. If that leaves no O or no metal, the most changed one is added, which is that within 4 Å whose 1s level the defect moves most, up or down. In, Ga and Zn count as bonded to O within 2.65, 2.35 and 2.5 Å, and to H within 2.45, 2.2 and 2.25, and H to O within 1.3.", "film's_making": "The film is modelled by 6 cubic, periodic and stoichiometric cells of 168 atoms, with no surface and no hydrogen of their own. A learned potential cooled each from a melt, at 10 K/ps from 1,900 to 700 K, at no pressure. 2 more of this film's cells were dropped for beginning to crystallise. r²SCAN relaxed the cells to zero pressure, though a cube keeps a shear stress of about 1 GPa, and aged them: it put a vacancy (neutral, and +2) or a proton at each O, or a hydride beside each metal atom, relaxed, undid that and relaxed again, and kept any form that was over 0.04 eV lower with no O–O or metal–metal bond. A wider search can still find lower ones. A sputtered or ALD film isn't made so, and its structure may differ.", "known_errors": "Against PySCF's r²SCAN with all electrons in 11 small molecules, the gradients at In, Ga and Zn were on average 10 to 12% too small with the usual potentials, and 2 to 4% with semicore ones, which free the next s and p shells. With either they were about 4% too small at O, and 3% too large at H. In four cells of amorphous InGaZnO₄, semicore potentials raised In's by 10%, Ga's by 9% and Zn's by 4%. No value here is corrected for that. In five defects' cells with the usual potentials, a cutoff of 600 eV or four k-points moved an element's in r²SCAN by under 1% on average. No larger cell was tried, and no second code has repeated a film.", "lab_check": "Against seven measured couplings of Zn, Ga and O in crystalline oxides and hydroxides, r²SCAN's median miss was 20%, which misses our bar of 15%, LAK's 20% and HSE06's 18%. r²SCAN's were 20 to 26% too small at three Ga, 43% at the one Zn, and up to 17% too large at three O. With semicore potentials, which we tried afterwards, its median miss was 18%. We found none at In or H, or in a film.", "series": "Quadrupole couplings: added H atoms in amorphous In–Ga–Zn oxide (In:Ga:Zn = 5:1:3)", "cell": {"name": "cell 1, site 108", "atoms_with_no_defect": "In40 Ga8 Zn24 O96", "side_Å": 12.89, "film's_density_g/cm³": 6.31}, "charge": "+1", "hydrogen_is": "a hydroxyl", "atoms_within_4_Å_of_the_defect_or_described_below,_by_their_numbers_in_this_cell,_xyz_in_Å": "H 168: 0.00 0.00 0.00; O 134: -0.25 -0.59 -0.72; Zn 64: 0.36 2.26 0.12; O 97: -1.42 1.91 -0.53; O 144: 1.99 1.39 -0.47; O 154: 0.20 -2.17 1.38; In 0: -1.62 -2.01 0.23; O 104: 0.68 1.59 2.01; In 31: 1.81 -0.21 -1.97; In 37: -1.63 0.44 -2.10; Zn 50: -0.91 0.97 2.70; O 91: 0.28 1.20 -2.76; Ga 41: 1.85 -2.36 0.46; O 90: 1.74 -2.29 -1.35; Zn 62: 2.76 1.05 1.47; O 87: -2.90 -1.06 -1.31; O 108: 3.04 -1.05 1.21; Ga 42: -2.87 2.23 0.44; Ga 40: -0.02 -2.00 3.21; O 79: -3.33 -1.32 1.37; O 157: -2.70 1.59 2.27; O 101: -1.19 -0.67 3.63; O 86: -1.42 -3.45 -1.27", "nuclei": [{"nucleus": "²H of atom 168", "is": "a hydroxyl's H", "neighbours_(and_how_many_O_each_metal_has)": "nearest O at 0.966 and 2.44 Å; its O has In at 2.19 Å (6 O), In at 2.21 Å (6 O), In at 2.44 Å (6 O)", "C_Q_MHz": {"r²SCAN": 0.301, "LAK": 0.302, "HSE06": 0.303}, "η": {"r²SCAN": 0.04, "LAK": 0.04, "HSE06": 0.04}}, {"nucleus": "¹⁷O of atom 134", "is": "a hydroxyl's O", "neighbours_(and_how_many_O_each_metal_has)": "In at 2.19 Å (6 O), In at 2.21 Å (6 O), In at 2.44 Å (6 O); H at 0.966 Å", "from_the_defect_Å": 0.97, "in_the_perfect_film": "In at 2.11 Å (6 O), In at 2.12 Å (6 O), In at 2.21 Å (6 O)", "moved_from_there_Å": 0.14, "in_the_perfect_film_in_r²SCAN": {"C_Q_MHz": -3.51, "η": 0.83}, "C_Q_MHz": {"r²SCAN": -7.13, "LAK": -7.52, "HSE06": -7.05}, "η": {"r²SCAN": 0.56, "LAK": 0.52, "HSE06": 0.58}}, {"nucleus": "¹¹⁵In of atom 31", "is": "the most changed metal within 4 Å", "neighbours": "O at 2.15, 2.15, 2.17, 2.21, 2.22 and 2.44 Å; nearest metal In at 3.24 Å", "from_the_defect_Å": 2.68, "in_the_perfect_film": "O at 2.15, 2.19, 2.21, 2.21, 2.22 and 2.26 Å; nearest metal Ga at 3.18 Å", "moved_from_there_Å": 0.19, "in_the_perfect_film_in_r²SCAN": {"C_Q_MHz": -98, "η": 0.52}, "C_Q_MHz": {"r²SCAN": 78, "LAK": 78, "HSE06": 81}, "η": {"r²SCAN": 0.31, "LAK": 0.31, "HSE06": 0.33}}], "other_atoms_within_4_Å": {"columns": "the atom (and its neighbours), its distance from the defect in Å, C_Q in MHz in the perfect film in r²SCAN, the same here in r²SCAN, LAK and HSE06, and η here in r²SCAN", "rows": ["Zn 64 (4 O) 2.29 -26.8 15.5 16.1 15.8 0.94", "O 97 (InGaZn) 2.44 4.22 4.71 4.35 4.89 0.60", "O 144 (In2Zn2) 2.47 1.15 1.40 1.26 1.54 0.65", "O 154 (InGa2) 2.58 5.37 5.38 5.00 5.60 0.54", "In 0 (6 O) 2.59 46 71 73 75 0.41", "O 104 (InZn3) 2.66 -2.42 -2.51 -2.33 -2.55 0.60", "In 37 (6 O) 2.70 -168 -110 -108 -115 0.86", "Zn 50 (3 O) 3.01 54.2 54.7 55.6 55.2 0.37", "O 91 (In4) 3.02 -2.17 1.97 1.92 2.02 0.82", "Ga 41 (4 O) 3.04 -19.1 -18.1 -18.2 -19.1 0.17", "O 90 (InGaZn) 3.18 5.07 5.62 5.33 5.78 0.27", "Zn 62 (5 O) 3.30 13.7 16.7 17.1 16.8 0.66", "O 87 (In4) 3.36 -1.74 -1.64 -1.51 -1.78 0.61", "O 108 (In2GaZn) 3.43 -1.82 -1.79 -1.70 -1.88 0.42", "Ga 42 (4 O) 3.66 22.3 21.4 21.7 22.3 0.73", "Ga 40 (4 O) 3.78 13.3 12.6 12.6 13.2 0.79", "O 79 (In4) 3.83 2.64 2.64 2.48 2.77 0.40", "O 157 (In2GaZn) 3.87 1.35 1.14 1.09 1.14 0.21", "O 101 (GaZn2) 3.87 4.48 4.56 4.26 4.72 0.66", "O 86 (In3Zn) 3.94 -2.19 -2.23 -2.12 -2.26 0.77"]}, "run_times": ["r²SCAN ground state, with core levels and field gradients, in VASP, 2 runs (168 to 169 atoms): 720 to 721 s each on 16 vCPUs (AMD EPYC, Intel Xeon).", "LAK ground state, with core levels and field gradients, in VASP (169 atoms): 730 s on 16 vCPUs (Intel Xeon).", "HSE06 ground state, with core levels and field gradients, in VASP (169 atoms): 2,072 s on 16 vCPUs (AMD EPYC)."]}